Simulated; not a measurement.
{"formula": "Ba3RuN3", "space_group": "Cmcm", "property": "magnetic ground state among collinear orders", "method": {"name": "r²SCAN", "program": "dft", "known_error": "On metals with no moment on V to Ni or in an f shell in our tests, it told rightly whether a magnet has a net moment or is an antiferromagnet in 4 of 7, gave moments to 7 of 18 that have no magnetic order, and made weak magnets' moments several times too large. Its competing phases and elements may have used any of our builds. Put on one zero, their energies agreed within 0.13 meV per atom in nine of ten, but about one magnetic run in fifty ended in another state."}, "notes": ["The moments are spins alone, and a site's is that within a sphere whose radius is about 0.4 of its atom's shortest bond.", "A label such as N2 counts that element's sites, in the structure's order.", "r²SCAN can give a metal moments that are too large, or that the real one lacks, and can choose the wrong order."], "caution": "Some of these results are doubtful; see the notes after them.", "structure": {"cell": {"a": 9.131, "b": 11.232, "c": 5.814}, "sites": [["Ba", "4c", 0, 0.1086, 0.25], ["Ba", "8g", 0.2015, 0.381, 0.25], ["Ru", "4c", 0, 0.7002, 0.25], ["N", "4c", 0, 0.8728, 0.25], ["N", "8g", 0.1848, 0.6334, 0.25]], "relaxed_in": "r²SCAN", "starting_structure": "a calculated one from the Alexandria database"}, "values": {"magnetic_order": "antiferromagnetic", "kind_of_order_is_decided_in_this_method": true, "net_moment_μB_per_formula_unit": 0.0, "site_moments_μB": {"Ru": [0.36, -0.36], "N2": [0.11, -0.11]}, "list_of_orders": [{"order": "the ground state's order (spins opposed in all of the Ru–Ru pairs at 5.37 Å, all at 5.52 Å and none at 7.24 Å)", "energy_meV_per_magnetic_atom": -11.1}, {"order": "spins opposed in half of the Ru–Ru pairs at 5.37 Å, half at 5.52 Å and half at 7.24 Å", "energy_meV_per_magnetic_atom": -7.9}, {"order": "spins opposed in none of the Ru–Ru pairs at 5.37 Å, all at 5.52 Å and all at 7.24 Å", "energy_meV_per_magnetic_atom": -5.4}, {"order": "spins opposed in all of the Ru–Ru pairs at 5.37 Å, half at 5.52 Å and half at 7.24 Å", "energy_meV_per_magnetic_atom": -5.4}, {"order": "parallel spins", "energy_meV_per_magnetic_atom": 0}]}, "ground_state": {"method": "r²SCAN", "program": "dft", "energy_above_hull_meV_per_atom": 45}, "notes_on_the_results": {"notes": ["By their coarse meshes of k-points, the list's energies can be several meV off.", "The crystal lies 45 meV per atom above another structure of this formula, one from the Materials Project in space group P6_3/m.", "Spins are opposed in all of the Ru–Ru pairs at 5.36 Å and in all at 5.53 Å. The spins form alternating (001) layers, 2.9 Å apart.", "This is the lowest state found from ten collinear starts. The list's distances and energies, per Ru, are from rougher runs with fewer k-points, on the structure relaxed from parallel spins. With the two compared states relaxed and with the full k-points, this state lies 13.8 meV per Ru below parallel spins. The list leaves out further states, from −4.3 up.", "The ground state's bands, in r²SCAN, touch or overlap only slightly, and that functional can close a real gap.", "The ground state leaves out spin–orbit coupling, which is strong on Ru, and can change or remove the moments, and with them the order and any gap."]}}